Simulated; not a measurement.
{"material": "amorphous SiO₂/largely crystalline HfO₂ with an oxide layer of Ga", "family": "dipole layers between amorphous silica and largely crystalline hafnia", "design": {"dopant": "Ga", "codopant": null, "share": 50}, "added_cations_1e14_per_cm2": {"Ga": 7.26}, "method": "Learned potentials made this structure. NEP89 quenched the two films, and PET-MAD relaxed them, and then, with every mass set to 25 u, melted the middle of the stack at 5000 K, held it at 3200 K for 4.5 ps, cooled it to 1400 K in 9 ps and then to 100 K, and relaxed it. r²SCAN at 500 eV (PAW, Γ point, dipole correction) then relaxed it for up to 12 steps, towards 0.12 eV/Å. Atoms tagged 0 stayed where the potentials put them, and those tagged 2 moved as one body. The undoped stacks' and crystalline oxides' values were calculated beforehand in the DFT code, with the same PAW files. A threshold shift is the vacuum step of a blank, which is the same stack with a layer of HfO₂, less this stack's.", "check_against_measurements": "This method missed its check: for six elements, differences between mean shifts were 0.32 V off, where 0.25 was allowed and predicting no change gives 0.44. That supports a large change's direction, and not its size. The other quantities are unchecked. No measured shift was compared for Ga.", "limits": "There is no silicon channel, gate metal or fixed charge, and the layer was put at the interface by hand. The potentials have no explicit long-range electrostatics. PET-MAD's energies favour large dipoles more than r²SCAN's do, so it probably exaggerates differences between layers. The slab's free faces can set its gap. The melt's height is fixed by an assumed volume for each oxide, which the added thickness mostly repeats.", "note": "This is one small glass. Its step scatters from glass to glass by 0.6 to 1.2 V, depending on the layer, so only the mean of many is a prediction. A state's shares are as the DFT code divides it among the atoms, and another division would give other shares.", "zero_of_the_shifts": "The blank only adds HfO₂ to HfO₂, which should shift nothing, yet its vacuum step lies 0.26 ± 0.05 V from that of the stack with no layer, for an unknown cause. So the zero of these shifts is unsure by about that much, and those from the blank were mostly more negative than the measured ones.", "threshold_shift_of_all_cells_V": {"mean": 0.137, "standard_error": 0.067, "cells": 128, "mean_from_the_stack_with_no_layer": 0.402}, "r2SCAN": {"vacuum_step_hafnia_less_silica_eV": -1.91, "slab_gap_eV": 3.743, "highest_filled_state_shares": {"Si": 0.01, "O": 0.95, "Hf": 0.01, "Ga": 0.03}, "lowest_empty_state_shares": {"Si": 0.01, "O": 0.44, "Hf": 0.49, "Ga": 0.07}, "threshold_shift_V": 0.402, "largest_force_left_eV_per_angstrom": 0.548, "dopants": {"Ga": {"effective_coordination_number": 4.22, "oxygen_bond_angstrom": 1.881, "share_of_its_oxygens_on_Si": 0.45, "share_of_its_oxygens_on_Hf": 0.55}}, "Si_O_Si_bridges": 41, "oxygens_on_one_Si": 14, "O_O_bonds": 0}, "structure_from_the_learned_potentials": {"cell_angstrom": [10.5, 10.5, 29.0], "elements": "Si O O O O O O Si O Si O O Si O Si Si O O O O O O O Si O Si Si Si O Si O O Si O Si O O O Si Si O O O O O O Si Si O O O O O O Si Si O O O O O Si Si O O O O Si O Si O Si O Hf Hf O Hf Hf Hf O O Hf Hf O O Hf Hf O Hf O O O O O O O Hf O Hf Hf O O O Hf O O O O O O Hf O O Hf O O O Hf O O O Hf O O O Hf O Hf O O O O O O O Hf Hf O Hf Hf O O O O Ga O Ga Ga Ga O O O O O Ga O Ga O O O O Ga O Ga", "tags": "00010101010100010110011010101001110000010110100111100011001011001011111012222121222122121121212221111221221122111111122222211221112121211221211111111111111111111111", "positions_angstrom": [[4.192, 7.309, 6.408], [10.113, 2.678, 7.084], [5.676, 0.878, 5.286], [3.302, 1.88, 14.377], [7.445, 2.252, 6.792], [4.31, 9.124, 16.72], [2.158, 2.069, 6.563], [3.798, 8.366, 15.318], [2.629, 6.923, 6.181], [0.09, 0.299, 11.676], [1.363, 6.406, 8.509], [4.031, 6.338, 9.897], [7.486, 5.762, 8.743], [6.693, 7.176, 8.63], [5.198, 10.013, 6.106], [8.136, 0.341, 9.907], [8.448, 8.192, 6.542], [7.569, 5.363, 10.275], [9.332, 7.299, 11.153], [10.499, 6.681, 6.141], [5.989, 3.708, 5.419], [2.723, 2.643, 11.132], [1.637, 7.58, 10.675], [3.377, 1.341, 7.359], [0.573, 6.662, 12.942], [1.363, 6.176, 6.881], [9.978, 1.329, 14.388], [5.959, 2.256, 6.169], [4.38, 10.411, 11.793], [1.162, 3.162, 7.245], [6.44, 9.789, 7.127], [9.595, 4.809, 11.749], [2.357, 6.368, 9.867], [0.448, 9.262, 12.043], [8.837, 1.728, 7.389], [5.156, 6.067, 6.049], [8.263, 9.516, 8.945], [6.666, 4.734, 7.789], [5.213, 7.354, 9.247], [0.059, 5.098, 13.029], [4.788, 8.552, 5.502], [5.307, 0.457, 14.687], [3.868, 4.37, 12.739], [4.737, 2.256, 7.269], [9.27, 5.755, 17.543], [1.644, 3.34, 8.8], [6.424, 5.077, 6.195], [5.783, 9.713, 11.337], [6.618, 0.347, 10.48], [3.775, 4.503, 15.81], [9.052, 0.275, 11.22], [8.926, 6.031, 8.059], [8.643, 1.626, 8.997], [3.774, 10.405, 6.775], [2.623, 5.563, 16.231], [8.456, 5.941, 11.508], [4.245, 7.67, 8.006], [7.83, 5.786, 5.694], [5.383, 8.508, 10.338], [1.404, 4.589, 6.558], [9.502, 4.875, 14.253], [0.362, 7.693, 11.676], [8.938, 6.659, 6.549], [8.978, 0.225, 6.777], [0.392, 1.08, 13.072], [2.813, 1.052, 8.856], [2.049, 5.084, 10.784], [1.982, 2.045, 9.829], [0.849, 1.057, 10.456], [2.532, 4.057, 11.924], [7.444, 6.08, 12.78], [8.029, 9.513, 7.335], [0.864, 9.542, 20.097], [9.616, 1.61, 23.287], [4.368, 9.443, 22.186], [0.87, 8.004, 23.71], [6.117, 1.608, 23.287], [9.935, 4.287, 16.224], [9.616, 6.859, 23.286], [8.283, 9.795, 20.111], [2.618, 8.327, 21.893], [7.866, 9.446, 22.189], [2.618, 6.856, 23.283], [4.235, 6.954, 19.515], [0.864, 5.564, 23.652], [0.867, 4.193, 22.184], [9.603, 5.399, 19.514], [7.862, 5.566, 23.659], [2.373, 0.368, 19.566], [6.313, 10.01, 18.348], [7.868, 2.758, 23.713], [2.922, 7.125, 15.909], [6.118, 3.079, 21.898], [5.021, 2.033, 16.901], [7.869, 8.007, 23.714], [4.367, 8.004, 23.712], [7.866, 4.196, 22.187], [0.677, 7.001, 19.312], [9.673, 8.555, 19.221], [5.87, 0.848, 19.656], [7.567, 1.282, 16.36], [2.618, 3.076, 21.892], [4.365, 2.755, 23.712], [3.638, 0.79, 16.156], [7.862, 0.317, 23.662], [9.605, 0.357, 21.702], [7.62, 9.421, 15.105], [4.938, 7.824, 14.377], [0.87, 2.755, 23.711], [2.613, 0.352, 21.701], [2.37, 6.023, 19.692], [7.523, 1.908, 19.612], [4.293, 9.694, 19.987], [3.935, 3.413, 18.041], [5.848, 4.145, 17.932], [3.013, 9.694, 14.689], [9.985, 3.064, 17.861], [0.868, 9.443, 22.185], [9.616, 8.331, 21.898], [6.113, 0.356, 21.702], [0.864, 0.314, 23.654], [4.367, 4.194, 22.184], [2.614, 5.602, 21.7], [4.28, 4.396, 19.976], [6.394, 6.952, 18.071], [6.118, 6.856, 23.286], [6.111, 5.605, 21.7], [5.078, 8.483, 18.439], [2.197, 0.026, 17.584], [8.532, 7.067, 19.733], [4.368, 0.313, 23.657], [7.336, 6.697, 15.24], [6.118, 8.329, 21.898], [4.044, 1.748, 19.337], [9.605, 5.606, 21.701], [6.032, 5.44, 19.472], [9.309, 1.168, 19.804], [9.617, 3.08, 21.898], [2.618, 1.607, 23.284], [0.585, 1.508, 17.185], [4.367, 5.562, 23.656], [0.925, 4.543, 20.093], [7.799, 4.533, 20.044], [0.873, 1.639, 19.443], [7.088, 0.634, 14.596], [1.286, 4.053, 13.0], [7.924, 6.912, 16.954], [6.732, 8.1, 14.081], [8.574, 10.134, 16.576], [0.117, 2.528, 15.33], [2.454, 2.384, 16.995], [1.132, 5.254, 15.833], [8.879, 8.444, 17.339], [2.755, 5.223, 17.876], [7.474, 5.003, 14.355], [6.677, 9.185, 12.578], [6.637, 2.942, 16.401], [7.934, 4.176, 16.035], [10.166, 0.212, 15.615], [6.1, 3.558, 14.569], [9.676, 0.173, 18.121], [3.941, 0.36, 13.425], [8.478, 1.511, 13.83], [4.269, 3.553, 14.283]]}, "structure_after_r2SCAN": {"cell_angstrom": [10.5, 10.5, 29.0], "elements": "Si O O O O O O Si O Si O O Si O Si Si O O O O O O O Si O Si Si Si O Si O O Si O Si O O O Si Si O O O O O O Si Si O O O O O O Si Si O O O O O Si Si O O O O Si O Si O Si O Hf Hf O Hf Hf Hf O O Hf Hf O O Hf Hf O Hf O O O O O O O Hf O Hf Hf O O O Hf O O O O O O Hf O O Hf O O O Hf O O O Hf O O O Hf O Hf O O O O O O O Hf Hf O Hf Hf O O O O Ga O Ga Ga Ga O O O O O Ga O Ga O O O O Ga O Ga", "tags": "00010101010100010110011010101001110000010110100111100011001011001011111012222121222122121121212221111221221122111111122222211221112121211221211111111111111111111111", "positions_angstrom": [[4.192, 7.309, 6.408], [10.113, 2.678, 7.084], [5.676, 0.878, 5.286], [3.555, 1.977, 14.354], [7.445, 2.252, 6.792], [4.678, 9.195, 16.604], [2.158, 2.069, 6.563], [4.082, 8.447, 15.232], [2.629, 6.923, 6.181], [0.138, 0.352, 11.62], [1.363, 6.406, 8.509], [4.044, 6.352, 9.907], [7.486, 5.762, 8.743], [6.693, 7.176, 8.63], [5.198, 10.013, 6.106], [8.17, 0.346, 9.895], [8.448, 8.192, 6.542], [7.576, 5.467, 10.314], [9.407, 7.394, 11.086], [10.499, 6.681, 6.141], [5.989, 3.708, 5.419], [2.696, 2.654, 11.134], [1.702, 7.633, 10.642], [3.377, 1.341, 7.359], [0.621, 6.749, 12.903], [1.363, 6.176, 6.881], [10.224, 1.388, 14.295], [5.959, 2.256, 6.169], [4.437, 10.464, 11.744], [1.162, 3.162, 7.245], [6.44, 9.789, 7.127], [9.562, 4.908, 11.81], [2.371, 6.385, 9.849], [0.511, 9.329, 12.016], [8.837, 1.728, 7.389], [5.156, 6.067, 6.049], [8.263, 9.516, 8.945], [6.666, 4.734, 7.789], [5.213, 7.354, 9.247], [0.1, 5.2, 13.036], [4.788, 8.552, 5.502], [5.652, 0.645, 14.535], [3.89, 4.432, 12.663], [4.737, 2.256, 7.269], [9.392, 5.769, 17.527], [1.644, 3.34, 8.8], [6.424, 5.077, 6.195], [5.827, 9.778, 11.281], [6.639, 0.403, 10.421], [3.999, 4.644, 15.713], [9.077, 0.284, 11.22], [8.926, 6.031, 8.059], [8.643, 1.626, 8.997], [3.774, 10.405, 6.775], [2.826, 5.687, 16.157], [8.501, 6.088, 11.496], [4.245, 7.67, 8.006], [7.83, 5.786, 5.694], [5.462, 8.492, 10.37], [1.404, 4.589, 6.558], [9.596, 5.029, 14.31], [0.432, 7.773, 11.635], [8.938, 6.659, 6.549], [8.978, 0.225, 6.777], [0.594, 1.181, 12.943], [2.813, 1.052, 8.856], [2.028, 5.108, 10.758], [1.985, 2.059, 9.812], [0.816, 1.076, 10.346], [2.533, 4.089, 11.897], [7.563, 6.35, 12.844], [8.029, 9.513, 7.335], [1.177, 9.863, 20.074], [9.912, 1.975, 23.257], [4.664, 9.809, 22.156], [1.165, 8.37, 23.681], [6.413, 1.974, 23.258], [10.099, 4.304, 16.246], [9.912, 7.225, 23.256], [8.604, 10.11, 20.045], [2.914, 8.692, 21.864], [8.162, 9.812, 22.159], [2.913, 7.221, 23.253], [4.482, 7.242, 19.478], [1.159, 5.929, 23.623], [1.163, 4.558, 22.155], [9.867, 5.742, 19.527], [8.158, 5.931, 23.63], [2.754, 0.636, 19.527], [6.572, 10.269, 18.3], [8.164, 3.124, 23.683], [3.128, 7.243, 15.783], [6.413, 3.444, 21.868], [5.399, 2.231, 16.78], [8.164, 8.373, 23.684], [4.662, 8.37, 23.682], [8.161, 4.561, 22.158], [0.998, 7.278, 19.195], [10.031, 8.858, 19.155], [6.261, 1.127, 19.605], [7.765, 0.892, 16.068], [2.913, 3.442, 21.862], [4.661, 3.12, 23.682], [4.022, 0.918, 16.125], [8.158, 0.682, 23.632], [9.901, 0.722, 21.672], [8.13, 9.136, 14.755], [5.179, 7.891, 14.236], [1.165, 3.12, 23.681], [2.908, 0.717, 21.671], [2.672, 6.239, 19.619], [7.894, 2.192, 19.526], [4.608, 9.981, 19.986], [4.308, 3.663, 17.938], [6.042, 4.568, 17.928], [3.322, 9.808, 14.659], [10.216, 2.995, 17.78], [1.163, 9.808, 22.155], [9.911, 8.696, 21.868], [6.408, 0.721, 21.672], [1.159, 0.679, 23.625], [4.663, 4.559, 22.155], [2.909, 5.967, 21.67], [4.486, 4.697, 19.963], [6.692, 7.278, 18.116], [6.413, 7.222, 23.257], [6.407, 5.97, 21.67], [5.354, 8.752, 18.418], [2.613, 0.135, 17.579], [8.858, 7.407, 19.687], [4.663, 0.679, 23.627], [7.367, 6.594, 15.362], [6.414, 8.695, 21.868], [4.435, 2.013, 19.251], [9.9, 5.971, 21.671], [6.267, 5.733, 19.443], [9.679, 1.418, 19.633], [9.912, 3.446, 21.868], [2.913, 1.972, 23.255], [0.956, 1.567, 17.064], [4.662, 5.928, 23.626], [1.186, 4.836, 20.059], [8.082, 4.871, 20.042], [1.255, 1.873, 19.309], [7.39, 0.206, 14.105], [1.298, 4.13, 12.982], [8.146, 7.03, 16.947], [6.996, 7.894, 13.914], [8.975, 10.041, 16.268], [0.325, 2.597, 15.244], [2.807, 2.478, 16.911], [1.323, 5.294, 15.852], [9.201, 8.51, 17.242], [3.038, 5.411, 17.8], [7.622, 4.996, 14.438], [6.769, 9.343, 12.562], [6.974, 2.521, 15.826], [8.135, 3.901, 15.966], [10.545, 0.233, 15.462], [6.3, 3.625, 14.306], [10.049, 0.262, 18.008], [4.183, 0.471, 13.4], [8.705, 1.48, 13.76], [4.441, 3.669, 14.191]]}, "run_times": ["melt and quench of 2 cells with the learned potential PET-MAD, 64 runs (164 atoms): 2,658 to 6,344 s each on 4 vCPUs (AMD EPYC, Intel Xeon).", "r²SCAN relaxation, 128 runs (164 atoms): 89 to 1,094 s each on 16 vCPUs (AMD EPYC, Intel Xeon).", "HSE06 single point, 4 runs (164 atoms): 358 to 728 s each on 16 vCPUs (AMD EPYC, Intel Xeon)."]}